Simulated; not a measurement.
{"material": "amorphous SiO₂/largely crystalline HfO₂ with an oxide layer of 75% Zr and 25% Sr", "family": "dipole layers between amorphous silica and largely crystalline hafnia", "design": {"dopant": "Sr", "codopant": "Zr", "share": 75}, "added_cations_1e14_per_cm2": {"Sr": 1.81, "Zr": 5.44}, "method": "Learned potentials made this structure. NEP89 quenched the two films, and PET-MAD relaxed them, and then, with every mass set to 25 u, melted the middle of the stack at 5000 K, held it at 3200 K for 4.5 ps, cooled it to 1400 K in 9 ps and then to 100 K, and relaxed it. r²SCAN at 500 eV (PAW, Γ point, dipole correction) then relaxed it for up to 12 steps, towards 0.12 eV/Å. Atoms tagged 0 stayed where the potentials put them, and those tagged 2 moved as one body. The undoped stacks' and crystalline oxides' values were calculated beforehand in the DFT code, with the same PAW files. A threshold shift is the vacuum step of a blank, which is the same stack with a layer of HfO₂, less this stack's.", "check_against_measurements": "This method missed its check: for six elements, differences between mean shifts were 0.32 V off, where 0.25 was allowed and predicting no change gives 0.44. That supports a large change's direction, and not its size. The other quantities are unchecked. Measured with Sr alone, in other stacks: the most negative of five caps of unknown dose (Kirsch et al., Applied Physics Letters, 2008), whose shifts were 0.25 to 0.6 V in size (Sivasubramani et al., VLSI Symposium 2007). No measured shift was compared for Zr.", "limits": "There is no silicon channel, gate metal or fixed charge, and the layer was put at the interface by hand. The potentials have no explicit long-range electrostatics. PET-MAD's energies favour large dipoles more than r²SCAN's do, so it probably exaggerates differences between layers. The slab's free faces can set its gap. The melt's height is fixed by an assumed volume for each oxide, which the added thickness mostly repeats.", "note": "This is one small glass. Its step scatters from glass to glass by 0.6 to 1.2 V, depending on the layer, so only the mean of many is a prediction. A state's shares are as the DFT code divides it among the atoms, and another division would give other shares.", "zero_of_the_shifts": "The blank only adds HfO₂ to HfO₂, which should shift nothing, yet its vacuum step lies 0.26 ± 0.05 V from that of the stack with no layer, for an unknown cause. So the zero of these shifts is unsure by about that much, and those from the blank were mostly more negative than the measured ones.", "threshold_shift_of_all_cells_V": {"mean": -0.429, "standard_error": 0.064, "cells": 127, "mean_from_the_stack_with_no_layer": -0.161}, "r2SCAN": {"vacuum_step_hafnia_less_silica_eV": -0.902, "slab_gap_eV": 3.953, "highest_filled_state_shares": {"Si": 0.05, "O": 0.94, "Hf": 0.0, "Zr": 0.0, "Sr": 0.01}, "lowest_empty_state_shares": {"Si": 0.01, "O": 0.36, "Hf": 0.05, "Zr": 0.56, "Sr": 0.01}, "threshold_shift_V": -1.181, "largest_force_left_eV_per_angstrom": 0.112, "dopants": {"Sr": {"effective_coordination_number": 5.1, "oxygen_bond_angstrom": 2.557, "share_of_its_oxygens_on_Si": 0.62, "share_of_its_oxygens_on_Hf": 0.23}, "Zr": {"effective_coordination_number": 5.09, "oxygen_bond_angstrom": 2.06, "share_of_its_oxygens_on_Si": 0.32, "share_of_its_oxygens_on_Hf": 0.6}}, "Si_O_Si_bridges": 42, "oxygens_on_one_Si": 12, "O_O_bonds": 0}, "structure_from_the_learned_potentials": {"cell_angstrom": [10.5, 10.5, 29.0], "elements": "Si Si Si O O Si O Si O O O O O Si O Si O Si O O O Si O O Si O O O O O Si Si Si O Si Si O Si O O O O Si O Si O O O O O Si Si O O O Si Si O O O Si O O Si O O O O O O O O Hf O O O Hf O O O O O O O O O O O Hf Hf O O O O Hf O Hf Hf Hf Hf Hf O O O O Hf O Hf O Hf Hf O O O O Hf O O Hf O Hf Hf Hf O O Hf Hf O Hf Hf O O O O Hf O O O O O O O O O O O O O O O O O Zr O O Zr Zr O O Zr Zr O Sr Sr Zr O", "tags": "1000001001111010101000100000111111001100000110100011111111101111011010001222122122122221111112211121212112121222112111222112211122122121112212211111111111111111111111", "positions_angstrom": [[5.356, 5.876, 11.558], [4.351, 6.326, 8.882], [2.448, 8.462, 8.034], [2.838, 4.144, 6.194], [7.627, 9.33, 5.336], [5.653, 1.527, 7.783], [5.071, 0.854, 9.11], [7.677, 0.293, 6.03], [6.146, 0.677, 6.464], [8.75, 5.29, 12.364], [5.948, 7.372, 11.668], [4.074, 6.132, 10.474], [2.361, 8.758, 13.981], [7.079, 5.138, 6.136], [7.206, 9.455, 10.479], [1.261, 4.443, 6.443], [1.316, 3.441, 10.336], [0.442, 7.311, 6.384], [4.543, 9.503, 10.86], [1.574, 8.473, 6.65], [0.241, 3.421, 5.642], [9.214, 2.897, 5.958], [8.163, 6.507, 9.918], [8.537, 1.519, 5.299], [8.112, 7.9, 5.966], [5.745, 7.101, 8.724], [7.882, 7.853, 7.587], [10.353, 6.924, 7.835], [0.631, 1.591, 11.975], [2.856, 2.999, 12.355], [0.102, 7.488, 9.352], [8.756, 9.923, 10.5], [8.197, 5.146, 10.86], [0.492, 6.082, 10.172], [7.291, 6.694, 8.576], [4.309, 4.074, 6.872], [4.438, 0.024, 14.54], [6.02, 9.024, 11.559], [3.362, 9.729, 8.382], [4.557, 2.524, 7.184], [8.149, 4.062, 5.574], [8.451, 0.153, 7.448], [8.473, 1.536, 8.316], [9.64, 8.653, 9.943], [3.868, 0.028, 9.766], [7.405, 5.312, 7.728], [1.521, 8.296, 9.366], [3.285, 7.091, 7.948], [7.002, 2.208, 8.386], [9.685, 7.836, 5.532], [3.244, 9.548, 15.116], [8.172, 2.087, 14.945], [9.261, 4.192, 9.998], [6.883, 1.077, 15.107], [4.542, 5.382, 12.844], [0.353, 4.49, 9.588], [9.968, 0.932, 12.859], [8.97, 0.876, 9.739], [7.706, 3.666, 15.109], [4.376, 4.826, 8.306], [5.227, 1.35, 15.096], [6.555, 4.876, 11.0], [8.864, 1.994, 13.45], [1.947, 2.249, 11.276], [0.984, 4.418, 8.063], [2.75, 1.047, 10.43], [0.122, 0.307, 14.213], [9.368, 2.627, 7.556], [6.381, 9.523, 12.992], [7.318, 6.586, 5.401], [1.026, 5.926, 5.806], [5.529, 4.662, 5.946], [6.808, 9.908, 19.567], [3.91, 6.468, 21.878], [6.397, 1.222, 23.637], [3.91, 9.967, 21.88], [6.816, 3.067, 19.607], [6.44, 6.468, 21.68], [1.193, 6.464, 21.701], [7.882, 4.827, 19.891], [6.396, 4.719, 23.635], [3.598, 1.214, 23.698], [2.582, 1.17, 19.957], [8.837, 8.216, 23.701], [1.152, 4.714, 23.658], [6.397, 8.224, 23.63], [9.167, 2.961, 21.886], [7.83, 1.246, 19.863], [9.452, 8.465, 18.028], [1.351, 6.38, 19.554], [8.145, 10.104, 18.011], [0.192, 10.09, 18.012], [2.216, 5.595, 14.342], [6.439, 9.975, 21.676], [2.449, 6.465, 23.281], [5.835, 3.649, 17.892], [9.207, 4.814, 18.255], [3.987, 4.686, 18.321], [10.284, 1.213, 22.181], [1.479, 9.914, 19.606], [7.69, 9.966, 23.265], [5.124, 6.49, 18.021], [1.194, 9.966, 21.7], [2.352, 5.824, 17.688], [2.078, 10.497, 15.803], [2.449, 2.963, 23.28], [7.866, 8.055, 19.358], [10.282, 4.712, 22.183], [1.19, 7.922, 16.408], [7.69, 6.466, 23.268], [2.449, 9.965, 23.281], [9.166, 9.964, 21.884], [2.597, 7.978, 19.51], [2.932, 10.0, 18.18], [6.442, 2.964, 21.678], [1.566, 2.886, 19.596], [1.906, 2.999, 15.085], [0.052, 1.223, 20.055], [7.69, 2.962, 23.267], [3.597, 8.215, 23.697], [5.028, 4.717, 22.162], [4.092, 1.102, 18.409], [6.594, 6.433, 19.513], [1.194, 2.959, 21.699], [3.912, 2.966, 21.882], [0.921, 1.617, 15.912], [4.13, 8.329, 18.173], [10.318, 6.547, 18.153], [5.027, 8.219, 22.159], [5.03, 1.217, 22.161], [5.356, 8.197, 20.015], [1.153, 8.216, 23.658], [8.836, 4.712, 23.699], [10.363, 6.976, 14.168], [10.283, 8.215, 22.183], [0.049, 4.566, 19.861], [5.361, 1.341, 19.944], [4.393, 4.767, 15.998], [1.154, 1.217, 23.658], [8.84, 1.212, 23.7], [3.12, 2.89, 18.179], [9.167, 6.465, 21.889], [3.596, 4.717, 23.696], [0.09, 8.297, 20.003], [2.591, 4.724, 19.89], [0.575, 2.428, 17.798], [9.956, 4.937, 16.065], [9.296, 10.212, 12.02], [8.336, 3.016, 18.12], [4.051, 8.517, 16.108], [7.591, 5.87, 17.626], [9.31, 1.644, 16.031], [3.468, 3.946, 14.043], [5.466, 9.871, 18.103], [5.273, 4.729, 20.041], [1.237, 5.973, 16.002], [6.318, 4.839, 16.244], [4.756, 1.503, 16.602], [9.1, 8.629, 16.022], [8.86, 5.552, 14.355], [9.301, 1.238, 18.399], [5.007, 2.677, 14.248], [2.376, 6.932, 12.374], [6.653, 8.903, 15.194], [0.307, 8.815, 14.934], [7.187, 6.308, 14.945]]}, "structure_after_r2SCAN": {"cell_angstrom": [10.5, 10.5, 29.0], "elements": "Si Si Si O O Si O Si O O O O O Si O Si O Si O O O Si O O Si O O O O O Si Si Si O Si Si O Si O O O O Si O Si O O O O O Si Si O O O Si Si O O O Si O O Si O O O O O O O O Hf O O O Hf O O O O O O O O O O O Hf Hf O O O O Hf O Hf Hf Hf Hf Hf O O O O Hf O Hf O Hf Hf O O O O Hf O O Hf O Hf Hf Hf O O Hf Hf O Hf Hf O O O O Hf O O O O O O O O O O O O O O O O O Zr O O Zr Zr O O Zr Zr O Sr Sr Zr O", "tags": "1000001001111010101000100000111111001100000110100011111111101111011010001222122122122221111112211121212112121222112111222112211122122121112212211111111111111111111111", "positions_angstrom": [[5.384, 5.872, 11.51], [4.351, 6.326, 8.882], [2.448, 8.462, 8.034], [2.838, 4.144, 6.194], [7.627, 9.33, 5.336], [5.653, 1.527, 7.783], [5.097, 0.833, 9.098], [7.677, 0.293, 6.03], [6.146, 0.677, 6.464], [8.785, 5.212, 12.246], [5.993, 7.356, 11.58], [4.069, 6.13, 10.463], [2.388, 8.774, 13.707], [7.079, 5.138, 6.136], [7.211, 9.427, 10.366], [1.261, 4.443, 6.443], [1.281, 3.416, 10.291], [0.442, 7.311, 6.384], [4.57, 9.486, 10.834], [1.574, 8.473, 6.65], [0.241, 3.421, 5.642], [9.214, 2.897, 5.958], [8.191, 6.51, 9.896], [8.537, 1.519, 5.299], [8.112, 7.9, 5.966], [5.745, 7.101, 8.724], [7.882, 7.853, 7.587], [10.353, 6.924, 7.835], [0.664, 1.521, 11.852], [2.903, 2.98, 12.206], [0.104, 7.467, 9.346], [8.753, 9.9, 10.44], [8.186, 5.108, 10.77], [0.475, 6.056, 10.162], [7.291, 6.694, 8.576], [4.309, 4.074, 6.872], [4.476, 0.042, 14.189], [6.06, 9.003, 11.484], [3.362, 9.729, 8.382], [4.557, 2.524, 7.184], [8.149, 4.062, 5.574], [8.451, 0.153, 7.448], [8.473, 1.536, 8.316], [9.651, 8.647, 9.89], [3.893, 0.011, 9.75], [7.405, 5.312, 7.728], [1.533, 8.26, 9.37], [3.285, 7.091, 7.948], [7.002, 2.208, 8.386], [9.685, 7.836, 5.532], [3.309, 9.561, 14.811], [8.204, 2.117, 14.746], [9.233, 4.164, 9.888], [6.938, 1.083, 14.882], [4.614, 5.373, 12.802], [0.329, 4.471, 9.56], [9.98, 0.91, 12.726], [8.975, 0.877, 9.728], [7.751, 3.692, 14.926], [4.376, 4.826, 8.306], [5.287, 1.339, 14.784], [6.549, 4.863, 10.893], [8.897, 2.009, 13.254], [1.961, 2.221, 11.18], [0.984, 4.418, 8.063], [2.756, 1.024, 10.346], [0.14, 0.295, 14.077], [9.368, 2.627, 7.556], [6.503, 9.496, 12.893], [7.318, 6.586, 5.401], [1.026, 5.926, 5.806], [5.529, 4.662, 5.946], [6.86, 9.876, 19.25], [3.981, 6.434, 21.564], [6.468, 1.187, 23.323], [3.981, 9.933, 21.566], [6.885, 3.035, 19.301], [6.511, 6.434, 21.366], [1.264, 6.43, 21.387], [7.951, 4.8, 19.605], [6.468, 4.685, 23.32], [3.669, 1.18, 23.384], [2.652, 1.134, 19.64], [8.908, 8.181, 23.386], [1.223, 4.68, 23.343], [6.468, 8.19, 23.316], [9.238, 2.927, 21.572], [7.892, 1.199, 19.56], [9.521, 8.422, 17.78], [1.433, 6.348, 19.266], [8.207, 10.05, 17.702], [0.258, 10.076, 17.683], [2.263, 5.559, 14.149], [6.51, 9.941, 21.362], [2.52, 6.431, 22.967], [5.909, 3.618, 17.593], [9.282, 4.769, 17.986], [4.045, 4.641, 18.037], [10.356, 1.178, 21.867], [1.544, 9.893, 19.293], [7.761, 9.932, 22.951], [5.222, 6.442, 17.664], [1.265, 9.932, 21.386], [2.453, 5.845, 17.425], [2.188, 10.515, 15.545], [2.52, 2.929, 22.966], [7.93, 8.024, 19.089], [10.353, 4.678, 21.869], [1.29, 7.934, 16.155], [7.761, 6.431, 22.954], [2.52, 9.931, 22.967], [9.237, 9.929, 21.57], [2.661, 7.948, 19.222], [3.006, 9.95, 17.888], [6.513, 2.93, 21.364], [1.636, 2.852, 19.307], [1.94, 2.965, 14.879], [0.12, 1.179, 19.753], [7.761, 2.928, 22.953], [3.668, 8.181, 23.383], [5.099, 4.683, 21.847], [4.151, 1.06, 18.094], [6.665, 6.398, 19.208], [1.265, 2.925, 21.384], [3.984, 2.932, 21.568], [0.977, 1.577, 15.695], [4.176, 8.277, 17.862], [10.409, 6.505, 17.856], [5.098, 8.185, 21.845], [5.1, 1.183, 21.847], [5.407, 8.156, 19.684], [1.224, 8.182, 23.344], [8.907, 4.678, 23.384], [10.467, 6.957, 13.901], [10.354, 8.181, 21.869], [0.121, 4.541, 19.577], [5.43, 1.297, 19.62], [4.396, 4.699, 15.782], [1.224, 1.182, 23.344], [8.91, 1.177, 23.385], [3.184, 2.856, 17.887], [9.238, 6.43, 21.574], [3.667, 4.682, 23.382], [0.154, 8.279, 19.683], [2.658, 4.692, 19.604], [0.613, 2.434, 17.544], [10.025, 4.918, 15.819], [9.307, 10.153, 11.955], [8.404, 2.99, 17.858], [4.12, 8.523, 15.79], [7.683, 5.852, 17.353], [9.341, 1.651, 15.818], [3.52, 3.91, 13.9], [5.536, 9.816, 17.767], [5.342, 4.708, 19.73], [1.293, 5.977, 15.78], [6.334, 4.899, 15.99], [4.77, 1.463, 16.279], [9.164, 8.492, 15.775], [8.91, 5.593, 14.193], [9.347, 1.202, 18.106], [5.119, 2.682, 13.954], [2.311, 6.884, 12.206], [6.72, 8.911, 15.11], [0.358, 8.786, 14.699], [7.203, 6.334, 14.709]]}, "run_times": ["melt and quench of 2 cells with the learned potential PET-MAD, 64 runs (166 atoms): 2,000 to 5,212 s each on 4 vCPUs (AMD EPYC, Intel Xeon).", "r²SCAN relaxation, 128 runs (166 atoms): 101 to 847 s each on 16 vCPUs (AMD EPYC, Intel Xeon).", "HSE06 single point, 4 runs (166 atoms): 490 to 643 s each on 16 vCPUs (AMD EPYC)."]}